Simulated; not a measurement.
{"formula": "FrLiHgPo2", "space_group": "Cmme", "property": "electric field gradients and quadrupole couplings", "method": {"name": "r²SCAN+rVV10", "program": "dft", "known_error": "These runs use's own PAW data, which differ from the ground state's."}, "notes": ["The gradients are for atoms at rest. Vzz is the tensor's principal value of largest size. A coupling is the size of eQVzz/h, for the isotope's tabulated quadrupole moment Q (Stone, IAEA, INDC(NDS)-0833, 2021).", "Spin–orbit coupling is left out, which can move the gradients at and beside Hg and Po. In our tests it moved some heavy elements' by next to nothing, and Bi's in Bi₂Se₃ by over half.", "The remaining notes are on the crystal's structure and ground state.", "Nearly all the compounds of Fr and Po from which the hull is built are copies of like elements' compounds, so a missing competing phase is likelier than usual.", "The ground state's two gaps alone don't show whether spin–orbit coupling has inverted the bands.", "Without spin–orbit coupling, the gap in r²SCAN+rVV10 of a compound of Pb, Bi or Po can be far wider than the real one, as it is in PbTe and Bi₂Te₃.", "With spin–orbit coupling a gap in r²SCAN+rVV10 is usually too narrow, unless the bands are inverted, so it needn't be nearer the real one than the gap without."], "structure": {"cell": {"a": 6.817, "b": 16.072, "c": 7.039}, "sites": [["Fr", "4g", 0, 0.25, 0.2841], ["Li", "4a", 0.25, 0, 0], ["Hg", "4d", 0, 0, 0.5], ["Po", "8m", 0, 0.1149, 0.7841]], "relaxed_in": "r²SCAN+rVV10", "starting_structure": "a guess, made by putting other elements into another crystal's structure, with its cell estimated from like compounds, by learned potentials and a fit to DFT's volumes"}, "values": {"sites": {"Fr": {"Vzz_1e21_V_per_m2": 9.31, "asymmetry": 0.22}, "Li": {"Vzz_1e21_V_per_m2": 0.035, "asymmetry": 0.53, "isotope": "7Li", "quadrupole_coupling_size_MHz": 0.034, "highest_NQR_line_MHz": 0.018}, "Hg": {"Vzz_1e21_V_per_m2": -59.5, "asymmetry": 0.11, "Vzz_axis": "towards a neighbouring Po", "isotope": "201Hg", "quadrupole_coupling_size_MHz": 557, "highest_NQR_line_MHz": 279}, "Po": {"Vzz_1e21_V_per_m2": 116, "asymmetry": 0.05}}}, "ground_state": {"method": "r²SCAN+rVV10", "program": "dft", "energy_above_hull_meV_per_atom": 0, "magnetic_order": "none"}, "notes_on_the_results": {"notes": ["Among the atoms of Hg, Vzz lies along 2 different directions.", "We haven't compared a gradient at Fr, Hg and Po with measurement, so the known error doesn't cover it."]}, "run_times": {"this_property": ["r²SCAN+rVV10 single point with electric field gradients (10 atoms, 120 k-points): 39 s on 4 vCPUs (Intel Xeon)."]}}